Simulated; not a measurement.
{"fragment": "CH2CH", "formula": "C2H3", "face": "Rh(211)", "about": "Part of a network of reactions for the thermal atomic layer deposition of Rh on itself. The slab was cut from the crystal at rev-vdW-DF2's lattice (a = 3.811 Å), and is 8.4 Å thick, with its lowest 50% of atoms held. It has (111) terraces three atoms wide, between (100) steps. In rev-vdW-DF2's tests of this slab with Cl, CO and an adatom, a finer k-mesh than the energies' moved an energy of adsorption by up to 0.02 eV (1.3%), a wider cell (where the site was the same) by 0.006 eV (0.4%), and more held layers by 0.03 eV (1.7%), where the percentages are of those energies' mean size. The clean slab has no moment in rev-vdW-DF2, but r²SCAN+rVV10 has a magnetic state that is 2 meV an atom lower, which isn't used.", "method": "Plane-wave PAW DFT. rev-vdW-DF2 made the structures and vibrations, from starts that learned potentials proposed, and r²SCAN+rVV10, optB88-vdW and RPBE are single points on those structures. optB88-vdW is close kin to rev-vdW-DF2, so their agreement shows little, and RPBE has no dispersion, so it binds large fragments too weakly. A star marks what is adsorbed. Each fragment is alone in its cell on a clean face, where a film that grows is crowded and rough. Energies are electronic, with no zero-point energy unless they say so. The slab is Rh72, with its lowest 36 atoms held, in a cell of 1.07 nm² by 25 Å, with a dipole correction. Its k-mesh is 2×2 shifted for structures and 3×3 for energies, which are extrapolated from a Gaussian smearing of 0.2 eV. Each energy had a search for lower electronic states. rev-vdW-DF2's also tested for a magnet, and the other methods have spin only where it found one. Free molecules and solids were relaxed in rev-vdW-DF2 too, in cells and meshes of their own, and each method has one cutoff for them and the slab. Atoms count as bonded within 1.22 times the sum of their covalent radii plus 0.1 Å, and hollows of different stacking aren't told apart. Wavenumbers are with the slab held still, so by the reduced mass the stretch of a bond to one of its atoms is too low, by up to about half where that atom is much the lighter.", "search": "The learned potential PET-MAD relaxed 40 starts, which were made by docking it at random sites. It then tried 16 changes to the lowest. Another learned potential relaxed 96 more starts. DFT relaxed 5 of the proposed structures.", "known_errors": ["Against 9 binding energies of H, O and small molecules on Ru, Rh and Ir, derived from measurements, the mean absolute error was 0.33 eV (29% of the mean size) in rev-vdW-DF2, 0.49 (43%) in r²SCAN+rVV10, 0.33 (29%) in optB88-vdW and 0.29 (25%) in RPBE. In rev-vdW-DF2, all of them were too strong. RPBE's error is mostly that of NH₃ and two alkanes, which it binds too weakly or not at all. In rev-vdW-DF2, 7 differences between them of over 0.2 eV (0.61 on average) were 25% off, and 100% had the right sign. So rev-vdW-DF2 missed our pass mark (0.2 eV and 25%, with differences under 50% off and 85% right in sign). Trends between faces are barely tested. No measured case had a halogen, a precursor or a large ligand, or was on Mo or a compound.", "A random 75 early fragments were searched again, about three times as hard and from another seed. In rev-vdW-DF2 that found a state over 0.1 eV lower (3% of a mean formation energy) in 6 of them, by at most 0.8 eV. The larger ones among them had had about 50 to 65 starts on PET-MAD, where later ones have 112."], "formation_energy_eV": {"reaction": "2 CH4(g) → CH2CH* + 2.5 H2(g)", "rev-vdW-DF2": 1.28, "r²SCAN+rVV10": 1.38, "optB88-vdW": 1.29, "RPBE": 1.97, "range": "0.69 eV, 47% of their mean size (0.10 eV without RPBE)", "signs": "agree"}, "in_rev-vdW-DF2": {"bonded": "C to 2 Rh; C to 1 Rh", "bonds_to_the_slab_Å": {"C1–Rh(s)": [2.0, 2.13], "C3–Rh(s)": [2.18]}, "own_bonds_Å": {"C1–H2": 1.1, "C1–C3": 1.41, "C3–H4": 1.1, "C3–H5": 1.09}, "bader_charge_e": -0.19, "bader_charges_e": {"C1": -0.23, "H2": 0.05, "C3": -0.1, "H4": 0.04, "H5": 0.06}, "work_function_eV": {"clean": 5.15, "with_it": 4.92}, "d_band_centre_of_the_bonded_atoms_when_clean_eV": -1.6, "largest_move_of_a_slab_atom_Å": 0.09, "wavenumbers_cm-1": "79 194 274 355 498 610 816 898 904 1150 1231 1427 2980 2987 3061", "poses_and_their_eV_above_it_on_the_structures_mesh": [["C to 2 Rh; C to 1 Rh", 0.0], ["C to 2 Rh (×2); H to 1 Rh", 0.22], ["C to 3 Rh; H to 1 Rh (×2); C to 2 Rh", 0.24], ["C to 4 Rh; H to 2 Rh; C to 1 Rh", 0.44]], "structure_Å": "C1 0.00 0.00 1.63; H2 -0.55 -0.72 2.24; C3 -0.04 1.37 1.95; H4 -0.65 1.72 2.79; H5 0.76 2.06 1.63; Rh(s) 1.00 -0.77 0.08; Rh(s) -1.09 0.97 0.07"}, "run_times": ["a search for a fragment's poses with the learned potential PET-MAD (77 atoms): 124 s on 16 vCPUs (AMD EPYC).", "relaxations with a learned potential, and not DFT (77 atoms): 14 s on one shared H100.", "rev-vdW-DF2 relaxation of a slab, 6 runs (72 to 77 atoms): 34 to 309 s each on 16 vCPUs (AMD EPYC, Intel Xeon).", "rev-vdW-DF2 single point on a slab, with a search for lower electronic states, 3 runs (72 to 77 atoms): 25 to 724 s each on 16 vCPUs (AMD EPYC).", "r²SCAN+rVV10 single point on a slab, with a search for lower electronic states, 2 runs (72 to 77 atoms): 122 to 790 s each on 16 vCPUs (AMD EPYC, Intel Xeon).", "optB88-vdW single point on a slab, with a search for lower electronic states, 2 runs (72 to 77 atoms): 38 to 53 s each on 16 vCPUs (AMD EPYC).", "RPBE single point on a slab, with a search for lower electronic states, 2 runs (72 to 77 atoms): 29 to 42 s each on 16 vCPUs (AMD EPYC).", "rev-vdW-DF2 force constants of an adsorbate by finite differences in the DFT code (77 atoms): 858 s on 16 vCPUs (Intel Xeon)."]}